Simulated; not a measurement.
{"formula": "Pm2O3", "space_group": "C2/m", "property": "band gap under pressure", "method": {"name": "r²SCAN, from cells of slightly less and more volume with the shape and atoms relaxed, at 0 K", "program": "our DFT code", "known_error": "In our tests of r²SCAN on nine mostly stiff crystals without moments, the gap's dE/d ln V was on average 1.0 eV from the measured one and its dE/dP 7 meV per GPa, though a soft crystal's error per GPa can be many times that; none of those tests used our PAW files with 4f in the core."}, "notes": ["With 4f held in the core, the band edges are those of the other electrons, and the real crystal may have a 4f level between them.", "The remaining notes are on the crystal's structure and ground state.", "Pm is calculated as trivalent, with its 4f electrons held in the core, so their moment and levels are left out. Its PAW file is pslibrary's, regenerated with an added f projector that was set by agreement with VASP.", "The gap in r²SCAN is usually too narrow, but the 4f levels that are left out, above all Pr's and Tb's, can really lie inside a wide gap, and make the real one narrower still."], "caution": "Some of these results are doubtful; see the notes after them.", "structure": {"cell": {"a": 14.33, "b": 3.651, "c": 8.932, "beta": 99.88}, "sites": [["Pm", "4i", 0.1348, 0, 0.4883], ["Pm", "4i", 0.1903, 0, 0.1378], ["Pm", "4i", 0.4662, 0, 0.1883], ["O", "2a", 0, 0, 0], ["O", "4i", 0.0266, 0, 0.6557], ["O", "4i", 0.297, 0, 0.3737], ["O", "4i", 0.3247, 0, 0.0273], ["O", "4i", 0.371, 0, 0.7148]], "relaxed_in": "r²SCAN", "starting_structure": "a calculated one from the Open Quantum Materials Database"}, "values": {"gap_slope_with_pressure_meV_per_GPa": 17.9, "gap_slope_with_log_volume_eV": -2.38, "least_direct_gap_slope_with_log_volume_eV": null, "hydrostatic_bulk_modulus_GPa": 133}, "ground_state": {"method": "r²SCAN", "program": "our DFT code", "energy_above_hull_meV_per_atom": 11, "band_gap_eV": 4.2, "magnetic_order_without_4f_moments": "none"}, "notes_on_the_results": {"notes": ["With 2% less and more volume (steps of 0.02 in ln V), and the shape and atoms relaxed, the pressure changes by +2.71 and −2.60 GPa, which is a bulk modulus of 133 GPa. Each 1% of volume changes a by 0.58%, b by 0.14% and c by 0.32%, and the angles too.", "The r²SCAN gap changes by +46 meV when squeezed and by −49 meV when stretched, so dE/d ln V is −2.38 eV and dE/dP is 17.9 meV per GPa.", "The least direct gap changes by +55 meV when squeezed and by −47 meV when stretched. Those make no single slope. The squeezed side alone gives a dE/d ln V of −2.77 eV and the stretched side −2.34, and neither counts as a result.", "The remaining notes are on the crystal's structure and ground state.", "The crystal lies 11 meV per atom above another structure of this formula, one from the Materials Project in space group Ia-3."]}, "run_times": {"this_property": ["Our DFT code, r²SCAN relaxation in a fixed cell, 9 runs (15 atoms, 160 k-points): from 9 s (4 steps) to 18 s (3 steps) on 16 vCPUs, summing to 2.2 min.", "Our DFT code, r²SCAN single point with band energies, 3 runs (15 atoms, 60 k-points): from 6 s (bands at 54 k-points) to 7 s (bands at 53 k-points) on 16 vCPUs (AMD EPYC), summing to 20 s.", "Together these used 40 vCPU-minutes."]}}